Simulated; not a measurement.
{"formula": "Nb5Rh4Au", "space_group": "P4/mmm", "property": "plasma frequency and Fermi velocity", "method": {"name": "r²SCAN", "program": "The DFT code and BoltzTraP2 26.3.1", "known_error": "In our tests on 28 metals, its plasma frequencies missed the measured ones by 13% in the median and were mostly too high, most of all in the magnets Fe and FeSn, at 1.7 and 2.6 times the measured."}, "notes": ["BoltzTraP2 interpolated the bands from 338 irreducible k-points. The sums over the Fermi surface are at 300 K, without spin–orbit coupling. The plasma frequency is Drude's, unscreened. All electrons are taken to have one mean free path λ, which isn't calculated. Correlations that make electrons heavier are left out."], "values": {"plasma_frequency_eV": 5.85, "rms_fermi_velocity_1e5_m_per_s": 5.09, "resistivity_times_mean_free_path_1e-16_ohm_m2": 7.72, "lowest_plasma_frequency_eV": 4.79, "highest_plasma_frequency_eV": 6.31, "resistivity_times_mean_free_path_along_best_axis_1e-16_ohm_m2": 6.55, "resistivity_times_mean_free_path_along_worst_axis_1e-16_ohm_m2": 12.0}, "structure": {"cell": {"a": 2.844, "c": 19.733}, "sites": [["Nb", "1a", 0, 0, 0], ["Nb", "2g", 0, 0, 0.1955], ["Nb", "2g", 0, 0, 0.3899], ["Rh", "2h", 0.5, 0.5, 0.0972], ["Rh", "2h", 0.5, 0.5, 0.2935], ["Au", "1d", 0.5, 0.5, 0.5]], "relaxed_in": "r²SCAN", "starting_structure": "a calculated one from the Alexandria database"}, "ground_state": {"method": "r²SCAN", "program": "dft", "energy_above_hull_meV_per_atom": 7, "magnetic_order": "none"}, "notes_on_the_results": {"notes": ["The plasma frequency is 6.31 eV in the ab plane and 4.79 along c, with a root mean square of 5.85. On their own k-mesh, these sums have 0.81 states per eV and atom at the Fermi level.", "The resistivity times λ is 6.55 × 10⁻¹⁶ Ω m² in the ab plane and 12.0 along c, with a harmonic mean of 7.72."]}, "run_times": {"this_property": ["r²SCAN single point with band energies (10 atoms, 288 k-points, bands at 70 k-points): 16 s on 4 vCPUs (AMD EPYC).", "r²SCAN single point with band energies, 4 runs (10 atoms, 288 k-points): from 11 s (bands at 155 k-points) to 20 s (bands at 320 k-points) on 16 vCPUs (AMD EPYC), summing to 66 s.", "BoltzTraP2, band interpolation and Boltzmann transport, 3 runs (10 atoms, 14 bands): from 8 s (70 irreducible k-points) to 10 s (338 irreducible k-points) on 4 vCPUs (AMD EPYC), summing to 27 s.", "Together these used 20 vCPU-minutes."]}}